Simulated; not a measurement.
{"formula": "C8H7O9Tb", "space_group": "P-1", "property": "refractive index and optical absorption", "method": {"name": "r²SCAN+rVV10 by independent particles, moved to HSE06's gap, without excitons, local fields, phonons or spin–orbit coupling", "program": "our DFT code"}, "notes": ["Local fields, which are strong in a molecule or a molecular ion, would lower the index most along its bonds, and can halve the birefringence, though they hardly changed a carbonate's. The 4f electrons of Tb are held in the core, so every transition from or to them is missing, and the real crystal can absorb light below these onsets.", "The onsets share the error of HSE06's gap. In our tests on 19 crystals other than halides to which it gave over 6 eV, HSE06 missed the measured gap, mostly an edge of absorption, by 0.65 eV on average, and was usually too narrow.", "Coordinates of k are in the reciprocal axes of the conventional cell.", "The remaining notes are on the crystal's structure and ground state.", "Tb is calculated as trivalent, with its 4f electrons held in the core, so their moment and levels are left out. Its PAW file is pslibrary's, regenerated with an added f projector that was set by agreement with VASP.", "Tb's filled 4f level can really lie above the anions' bands, and narrow the gap greatly.", "The gap in r²SCAN+rVV10 is usually too narrow, unless a real 4f level lies inside it."], "values": {"refractive_index_at_long_wavelengths": 1.68, "electronic_permittivity": 2.83, "refractive_index_at_589_nm": 1.7, "refractive_index_at_589_nm_by_polarisation": {"at 52° from b": 1.65, "at 31° from c": 1.68, "nearly perpendicular to the bc plane": 1.77}, "birefringence_at_long_wavelengths": 0.116, "birefringence_at_589_nm": 0.123, "abbe_number": 56, "onset_of_direct_absorption_at_1_per_μm_eV": 6.31, "onset_above_band_gap_eV": 0.18, "onset_of_direct_absorption_at_10_per_μm_eV": 6.86, "direct_absorption_at_589_nm_per_μm": 0, "efficiency_of_an_ideal_solar_cell_0.5_μm_thick_by_direct_absorption_percent": 0.0}, "structure": {"cell": {"a": 6.96, "b": 7.861, "c": 9.117, "alpha": 68.09, "beta": 86.18, "gamma": 83.62}, "sites": [["Tb", "2i", 0.2426, 0.0097, 0.3667], ["H", "2i", 0.0481, 0.6767, 0.2424], ["H", "2i", 0.2366, 0.7005, 0.0349], ["H", "2i", 0.2553, 0.4669, 0.8983], ["H", "2i", 0.3278, 0.0824, 0.8646], ["H", "2i", 0.3628, 0.4377, 0.581], ["H", "2i", 0.4165, 0.3533, 0.1753], ["H", "2i", 0.5703, 0.2254, 0.2878], ["C", "2i", 0.035, 0.2014, 1.0016], ["C", "2i", 0.0805, 0.2912, 0.828], ["C", "2i", 0.1162, 0.6499, 0.6915], ["C", "2i", 0.202, 0.4591, 0.7909], ["C", "2i", 0.2291, 0.1196, 0.6408], ["C", "2i", 0.2533, 0.1928, 0.7672], ["C", "2i", 0.3605, 0.3704, 0.7098], ["C", "2i", 0.4365, 0.6662, 0.2326], ["O", "2i", 0.0601, 0.3048, 0.2949], ["O", "2i", 0.0677, 0.0841, 0.6105], ["O", "2i", 0.1405, 0.777, 0.9458], ["O", "2i", 0.165, 0.1141, 0.0931], ["O", "2i", 0.2384, 0.7524, 0.601], ["O", "2i", 0.3236, 0.7754, 0.2766], ["O", "2i", 0.38, 0.0982, 0.5609], ["O", "2i", 0.3903, 0.5942, 0.1389], ["O", "2i", 0.4632, 0.2231, 0.2242]], "relaxed_in": "r²SCAN+rVV10", "starting_structure": "a measured one from the Crystallography Open Database"}, "ground_state": {"method": "r²SCAN+rVV10", "program": "our DFT code", "energy_above_hull_meV_per_atom": 125, "magnetic_order_without_4f_moments": "none"}, "notes_on_the_results": {"notes": ["Every transition is moved up by 1.30 eV, which makes the least direct gap 6.14 eV, as in HSE06. That is also its band gap, to within 0.02 eV.", "The transition across r²SCAN+rVV10's least direct gap, at the zone-boundary point k = (0, 0, 0.5), is forbidden or nearly so: its Kane energy 2|p|²/m is under 0.01 eV. The first transition at that point whose mean Kane energy is 1 eV or more lies 1.66 eV higher.", "Some polarisation reaches 1 per μm at 6.24 eV, and at 6.46 eV all of them do, a spread of 0.22 eV. The first polarisation lies at 10° from a and the last at 28° from b, 85° apart.", "Up to 13 eV, the mean ε₂, smoothed, has peaks of 3.1 at 8.1 eV, 2.3 at 10.4 eV and 2.2 at 11.3 eV."], "on_the_method": {"known_error": "We have no test with 4f electrons held in the core, and in our tests on 54 other crystals with direct gaps over 1.2 eV, it missed the refractive index measured below the gap by 3% on average."}}, "run_times": {"this_property": ["Our DFT code, HSE06 single point with band energies (50 atoms, 18 k-points, bands at 6 k-points): 5.5 min on 16 vCPUs (AMD EPYC).", "Our DFT code, r²SCAN+rVV10 single point with independent-particle optics, 2 runs (50 atoms, 36 k-points): 31 s (1 k-point for the optics, 89 empty bands) and 6.0 min (126 empty bands) on 16 vCPUs (AMD EPYC).", "Together these used 3.2 vCPU-hours."]}}